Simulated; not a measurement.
{"title": "Selective deposition: binding and first reactions of SiMe₃(NMe₂) [(dimethylamino)trimethylsilane] on Si(100)-(2×1), with one OH and one H on each dimer, and every OH on the same side of the row", "notation": "A star marks what is bound to the surface. Me is methyl and NMe₂ is dimethylamido.", "series": [{"series": "Selective deposition: SiMe₃(NMe₂) [(dimethylamino)trimethylsilane] on each surface", "what_changes": "the surface"}, {"series": "Selective deposition: each inhibitor on Si(100)-(2×1), with one OH and one H on each dimer, and every OH on the same side of the row", "what_changes": "the inhibitor"}], "method": {"slab": "The slab was cut from the bulk crystal, with 7 atomic layers and an H-capped back. The lowest 2 layers and their H are held. The best arrangements from annealing with the learned potential PET-MAD-S were at most 0.01 eV lower in DFT. For this record DFT relaxed all but the 32 held atoms of the slab's 84 (Si₅₆H₂₄O₄), in a periodic cell of 10.87 by 10.87 Å at 90° (1.18 nm²) that is 32.5 Å high.", "dft": "Plane-wave PAW DFT, with a cutoff of 540 eV (around which the plane waves fade out), a 2×2 mesh of k-points shifted from Γ by 0.5 and 0.5 of a step, Gaussian smearing of 0.01 eV and a dipole correction. Each gas is one molecule in a box, at the same cutoff. Structures were converged on r²SCAN+rVV10's own forces, to 0.03 eV/Å unless a doubt says otherwise, by our optimiser, in which a learned potential only chooses the next point. Each energy is then a single point with a search for lower electronic states, magnetic ones included. The values in HSE06-D3(BJ), optB88-vdW, rev-vdW-DF2 and ωB97M-V are such single points on r²SCAN+rVV10's structures, and not those methods' own minima or saddles.", "search_for_poses": "Poses of the whole molecule were proposed by the learned potential PET-MAD-S 1.6.0 and another learned potential, from 240 starts and by brief heating. DFT relaxed 7 of the lowest. The bound state is the lowest that stayed whole, of those and of the reactions' own starts, and a lower one may exist.", "search_for_reactions": "The sorts of reaction were chosen by rule, from the molecule's groups and the face's sites. Each was searched with the potential PET-MAD (PET-MAD-S 1.6, learned from r²SCAN without spin), with D3(BJ) added, from many docked starts at a few sites of each kind and from the lowest poses, by climbing from half-made bonds and by driving them. A second search with a learned potential proposed further paths. DFT followed the likeliest paths of the likeliest sorts, going by their tops and by how firmly their products are held. A product is its own path's, and a lower one may lie at another site. A saddle has a negative curvature in DFT, and was followed down on both sides. No barrier was searched for between the gas, the bound state and a path's own start. A lower path, or another reaction altogether, may exist.", "warnings": "The optimiser's points go through the program's interface for dynamics, which can warn of a trajectory's energy whenever the search jumps to an unrelated structure. A real change of electronic state at a given structure shows against its single point, and is then listed as a doubt.", "states": "All of these are r²SCAN+rVV10's, unless a key names another method. An atom's number is its place in the cell, and a bonded neighbour is any atom within about 1.3 times the sum of the covalent radii, which at a saddle can be a mere contact. Energies count from the surface before the step, with any arriving gas far away. An imaginary wavenumber is from DFT's curvature along a direction that the optimiser's model gave, so its size is a lower limit. Bader's charges are left out where their basins were doubtful, and on a slab with covalent bonds between like atoms, where their signs can mislead. Löwdin's are on another scale, and are too positive by the electrons that their orbitals miss, as their mean shows. A slab's gap and edges are those of the whole thin slab at its k-points, surface states and underside included, so they aren't the material's own. Those points omit Γ, so they can overstate even the slab's gap, and serve only to compare states. Where a molecule has no bound empty level, its LUMO is a state of its box. The dipole is the whole cell's, and is positive where its positive end is on top. Lists of vibrations hold the other atoms still, and so can give a smaller imaginary one. Positions are those of the molecule and the atoms that hold it, with the vacuum along +z."}, "known_errors": ["This method's transition states missed our check against measurements: r²SCAN+rVV10 put 18 of 19, mostly of small molecules on silicon and metals, lower against the gas than experiments do, and was off by 0.38 eV on average (76% of their mean size, or 3.7 decades in a rate at 250 °C), and rev-vdW-DF2 by 0.30 eV (59%). A second check judged r²SCAN+rVV10's mean errors by pass marks that we fixed beforehand. Its measurements are mostly of small molecules, and its desorptions mostly of weakly bound ones, near 200 K. The 55 free-energy barriers to desorption from metals were 22% off, mostly too high, which passes, but is no better than guessing one value for all (rev-vdW-DF2 was 30% off, mostly too low, and misses). Without Au and Ag r²SCAN+rVV10's error is 32%, which would miss. The 31 on bare oxides and graphite were 18% off, which passes (rev-vdW-DF2 was 29% off, and misses). The 20 prefactors of desorption were 1.5 decades off, mostly too high, which only just passes, but is no better than guessing one value for all. The 16 free-energy barriers to a first reaction on metals were 26% off, mostly too low, which misses (rev-vdW-DF2 was 26% off, mostly too low, and misses). The 14 free-energy barriers to a layer's decomposition on metals were 51% off, mostly too high, which misses, and is no better than guessing one value for all (rev-vdW-DF2 was 50% off, and misses). The worst was four times too high, in a perfect layer that left its fragments no free site, and 3 more layers gave no value. The 10 chances that a precursor reacts at a collision were 4.2 decades off, too high in 8, which misses, and is no better than guessing one value for all (rev-vdW-DF2 was 4.0 decades off, too high in 8, and misses). About half of those references are our estimates from the dose that saturates a face, whereas the calculation is for its best site. The 12 chances that H₂ or CH₄ reacts at a collision with a metal were 1.6 decades off, too high in 12, which passes (rev-vdW-DF2 was 1.0 decades off, too high in 10, and passes). The 43 full layers' densities were 27% off, which misses. On metals the outcome was right for 42 of 43 molecules that react on heating, and 18 of 27 that leave whole, which misses. Another 5 of its slowest cases hadn't ended. No rate was checked for a precursor of Mo, Ru or Hf, on a native oxide, or for any precursor on a layer.", "In r²SCAN+rVV10, 39 bound states moved by 0.02 eV on average (1% of the binding), and by 0.2 eV at most. The tops of 34 fastest reactions moved by 0.11 eV (11% of the barrier): four were lower by 0.1 to 0.5 eV, and three were higher, the worst by 0.8 and 1.2 eV. Once a slower reaction's top fell by 0.5 eV, which made it the fastest. Both searches share their potentials and their rules for sites, so they can miss the same path.", "Outside the rates, energies are electronic ones, extrapolated to no smearing, with no zero-point, thermal or entropy terms and no spin–orbit coupling. They hold for this slab and coverage, and the slab's size wasn't varied for this case.", "The face is one ideal slab, without steps, defects or impurities other than any that its description names, and it carries one such molecule in each cell.", "These are calculated steps on ideal slabs, and no forecast of whether or where a film grows, even where the methods agree. A rule that we built on such steps called 22 of 50 published cases of selective deposition rightly (44%), where always saying “no selectivity” gets 25."], "binding": {"value": {"quantity": "adsorption energy, which is negative where it binds. With its sign turned it's the barrier to desorption, if none lies in the way of adsorption", "eV": {"r²SCAN+rVV10": -0.81, "HSE06-D3(BJ)": -0.84, "optB88-vdW": -0.96, "rev-vdW-DF2": -0.81, "ωB97M-V": -0.78}, "agreement": "The slab's 5 methods with dispersion agree on the sign, and span 0.18 eV, or 22% of r²SCAN+rVV10's value."}, "relaxed_poses_above_the_lowest_in_r²SCAN+rVV10_eV": "0.00, 0.00, 0.00, 0.02, 0.03, 0.24, 0.29. These are the relaxations' own energies, before any search for a lower magnetic state.", "held_by": "1 hydrogen bond between its N and the face's H", "shortest_distances_Å": {"its N to the face's H": 1.6}, "states": {"the surface alone": {"bonded_neighbours_Å": {"H84": "O83 0.96"}, "loewdin_charges_e": {"H84": 0.43, "mean of all atoms": 0.04}, "gap_eV": {"r²SCAN+rVV10": 1.54, "HSE06-D3(BJ)": 1.99}, "band_edges_from_the_vacuum_eV": {"r²SCAN+rVV10": {"highest_filled": -4.92, "lowest_empty": -3.38}, "HSE06-D3(BJ)": {"highest_filled": -5.22, "lowest_empty": -3.23}}, "dipole_e_Å": 0.22}, "the free molecule": {"bonded_neighbours_Å": {"Si85": "N99 1.73, C86 1.87, C90 1.87, C94 1.88", "N99": "C98 1.45, C100 1.45, Si85 1.73"}, "loewdin_charges_e": {"Si85": 1.33, "N99": -0.48, "mean of all atoms": 0.03}, "homo_lumo_gap_eV": {"r²SCAN+rVV10": 4.76, "HSE06-D3(BJ)": 5.12}}, "the bound molecule": {"bonded_neighbours_Å": {"H84": "O83 1.03", "Si85": "N99 1.77, C86 1.86, C90 1.86, C94 1.87", "N99": "C100 1.46, C98 1.46, Si85 1.77"}, "loewdin_charges_e": {"H84": 0.36, "Si85": 1.31, "N99": -0.44, "mean of all atoms": 0.04}, "gap_eV": {"r²SCAN+rVV10": 1.54, "HSE06-D3(BJ)": 1.99}, "dipole_e_Å": 0.55}}, "vibrations": {"method": "r²SCAN+rVV10, harmonic, with imaginary wavenumbers written as negative", "moving_atoms": "C5H16NSi", "zero_point_energy_less_the_reactants_eV": 0.03, "wavenumbers_per_cm": [3119, 3111, 3107, 3102, 3099, 3096, 3095, 3091, 3035, 3022, 3018, 3017, 3016, 2966, 2960, 2438, 1514, 1497, 1496, 1481, 1467, 1458, 1455, 1449, 1445, 1439, 1436, 1432, 1280, 1278, 1271, 1266, 1250, 1182, 1154, 1115, 1073, 1049, 955, 857, 856, 853, 766, 756, 694, 688, 668, 658, 579, 404, 357, 326, 253, 244, 230, 215, 199, 185, 172, 162, 144, 136, 97, 89, 64, 55, 45, 25, 5]}, "positions_Å": "O83 -0.32 2.28 16.43; H84 0.17 2.54 17.29; Si85 -0.29 4.22 19.22; C86 -0.08 5.53 17.92; H87 -0.33 5.13 16.93; H88 -0.76 6.36 18.12; H89 0.94 5.93 17.87; C90 -2.05 3.61 19.24; H91 -2.73 4.46 19.35; H92 -2.26 2.92 20.06; H93 -2.31 3.12 18.30; C94 0.21 4.86 20.90; H95 0.13 4.08 21.67; H96 -0.44 5.69 21.21; H97 1.23 5.23 20.90; C98 2.17 3.10 18.63; N99 0.73 2.84 18.76; C100 0.50 1.57 19.44; H101 2.34 4.04 18.11; H102 2.64 2.30 18.06; H103 2.66 3.15 19.61; H104 -0.57 1.33 19.45; H105 0.87 1.57 20.48; H106 1.01 0.76 18.90"}, "reactions": [{"sort": "exchange of its NMe₂ with the face's O–H", "equation": "O–H* + SiMe₃(NMe₂) → O–SiMe₃* + HNMe₂", "reacting_bonds": {"where_the_path's_search_began": "at an OH bonded to one Si, with that group's own hydrogen", "bonds_to_form": ["H84–N99", "Si85–O83"], "bonds_to_break": ["O83–H84"], "bonds_free_to_break_or_stay": ["Si85–N99"]}, "outcome": "One saddle was found on the path.", "values": [{"quantity": "barrier, from the bound molecule to the highest saddle", "eV": {"r²SCAN+rVV10": 0.54, "HSE06-D3(BJ)": 0.6, "optB88-vdW": 0.54, "rev-vdW-DF2": 0.55, "ωB97M-V": 0.49}, "agreement": "The slab's 5 methods with dispersion span 0.11 eV, or 20% of r²SCAN+rVV10's value."}, {"quantity": "energy of the highest saddle, from the reactants apart", "eV": {"r²SCAN+rVV10": -0.28, "HSE06-D3(BJ)": -0.25, "optB88-vdW": -0.42, "rev-vdW-DF2": -0.26, "ωB97M-V": -0.29}, "agreement": "The slab's 5 methods with dispersion agree on the sign, and span 0.17 eV, or 61% of r²SCAN+rVV10's value."}, {"quantity": "reaction energy with all the products on the surface, from the reactants apart", "eV": {"r²SCAN+rVV10": -1.27, "HSE06-D3(BJ)": -1.37, "optB88-vdW": -1.44, "rev-vdW-DF2": -1.22, "ωB97M-V": -1.33}, "agreement": "The slab's 5 methods with dispersion agree on the sign, and span 0.22 eV, or 17% of r²SCAN+rVV10's value."}, {"quantity": "reaction energy with the by-product in the gas, from the reactants apart", "eV": {"r²SCAN+rVV10": -0.95, "HSE06-D3(BJ)": -1.03, "optB88-vdW": -1.02, "rev-vdW-DF2": -0.91, "ωB97M-V": -0.99}, "agreement": "The slab's 5 methods with dispersion agree on the sign, and span 0.12 eV, or 13% of r²SCAN+rVV10's value."}, {"quantity": "desorption energy of the by-product, which includes the surface's relaxation afterwards, with no barrier searched for", "eV": {"r²SCAN+rVV10": 0.32, "HSE06-D3(BJ)": 0.34, "optB88-vdW": 0.42, "rev-vdW-DF2": 0.31, "ωB97M-V": 0.34}, "agreement": "The slab's 5 methods with dispersion agree on the sign, and span 0.11 eV, or 34% of r²SCAN+rVV10's value."}], "notes": ["Where two minima follow each other on the path, the saddle between them wasn't located. They can differ in conformation or in bonding."], "states": [{"state": "the path's start", "is": "a minimum", "energy_eV": -0.78, "lengths_Å": {"H84–N99": 1.58, "Si85–O83": 3.5, "O83–H84": 1.03, "Si85–N99": 1.77}, "bonded_neighbours_Å": {"O83": "H84 1.03, Si56 1.64", "H84": "O83 1.03", "Si85": "N99 1.77, C90 1.86, C86 1.87, C94 1.87", "N99": "C98 1.46, C100 1.47, Si85 1.77"}, "loewdin_charges_e": {"O83": -0.77, "H84": 0.36, "Si85": 1.31, "N99": -0.44, "mean of all atoms": 0.04}, "gap_eV": {"r²SCAN+rVV10": 1.54, "HSE06-D3(BJ)": 1.99}, "dipole_e_Å": 0.56}, {"state": "the saddle", "is": "a saddle", "energy_eV": -0.28, "lengths_Å": {"H84–N99": 1.03, "Si85–O83": 2.25, "O83–H84": 1.76, "Si85–N99": 1.92}, "angles_deg": {"O83–H84–N99": 121, "Si85–N99–H84": 98, "H84–O83–Si85": 69, "N99–Si85–O83": 72}, "imaginary_wavenumber_per_cm": 110, "bonded_neighbours_Å": {"O83": "Si56 1.61, Si85 2.25", "H84": "N99 1.03", "Si85": "C90 1.86, C86 1.87, C94 1.91, N99 1.92, O83 2.25", "N99": "H84 1.03, C98 1.48, C100 1.48, Si85 1.92"}, "loewdin_charges_e": {"O83": -0.86, "H84": 0.35, "Si85": 1.3, "N99": -0.3, "mean of all atoms": 0.04}, "gap_eV": {"r²SCAN+rVV10": 1.5, "HSE06-D3(BJ)": 1.94}, "dipole_e_Å": 0.67}, {"state": "intermediate 1", "is": "a minimum", "energy_eV": -0.4, "lengths_Å": {"H84–N99": 1.02, "Si85–O83": 1.81, "O83–H84": 2.02, "Si85–N99": 2.04}}, {"state": "the path's end", "is": "a minimum", "energy_eV": -1.27, "lengths_Å": {"H84–N99": 1.01, "Si85–O83": 1.66, "O83–H84": 5.37, "Si85–N99": 4.86}, "bonded_neighbours_Å": {"O83": "Si56 1.64, Si85 1.66", "H84": "N99 1.01", "Si85": "O83 1.66, C94 1.86, C86 1.86, C90 1.86", "N99": "H84 1.01, C100 1.45, C98 1.45"}, "loewdin_charges_e": {"O83": -0.8, "H84": 0.28, "Si85": 1.42, "N99": -0.39, "mean of all atoms": 0.04}, "gap_eV": {"r²SCAN+rVV10": 1.54, "HSE06-D3(BJ)": 1.98}, "dipole_e_Å": 0.29}, {"state": "the surface after the step", "is": "a minimum", "lengths_Å": {"Si85–O83": 1.66}, "bonded_neighbours_Å": {"O83": "Si56 1.64, Si85 1.66", "Si85": "O83 1.66, C94 1.86, C90 1.86, C86 1.86"}, "loewdin_charges_e": {"O83": -0.81, "Si85": 1.42, "mean of all atoms": 0.04}, "gap_eV": {"r²SCAN+rVV10": 1.54, "HSE06-D3(BJ)": 1.98}, "band_edges_from_the_vacuum_eV": {"r²SCAN+rVV10": {"highest_filled": -4.77, "lowest_empty": -3.23}, "HSE06-D3(BJ)": {"highest_filled": -5.06, "lowest_empty": -3.08}}, "dipole_e_Å": 0.31}, {"state": "the leaving gas", "is": "a molecule of C₂H₇N", "lengths_Å": {"H84–N99": 1.01}, "bonded_neighbours_Å": {"H84": "N99 1.01", "N99": "H84 1.01, C98 1.45, C100 1.45"}, "loewdin_charges_e": {"H84": 0.31, "N99": -0.41, "mean of all atoms": 0.04}, "homo_lumo_gap_eV": {"r²SCAN+rVV10": 5.15, "HSE06-D3(BJ)": 5.6}}], "vibrations_at_its_top": {"method": "r²SCAN+rVV10, harmonic, with imaginary wavenumbers written as negative", "moving_atoms": "C5H16NOSi", "zero_point_energy_less_the_reactants_eV": 0.13, "wavenumbers_per_cm": [3199, 3144, 3141, 3126, 3122, 3122, 3120, 3096, 3091, 3084, 3077, 3040, 3035, 3020, 3016, 3004, 1511, 1505, 1501, 1486, 1470, 1463, 1463, 1455, 1451, 1449, 1438, 1432, 1427, 1282, 1274, 1266, 1253, 1241, 1132, 1090, 1058, 1034, 918, 865, 857, 837, 808, 769, 733, 699, 687, 652, 619, 534, 445, 337, 319, 314, 293, 276, 259, 237, 218, 210, 206, 188, 177, 153, 107, 99, 83, 70, 55, 39, 29, -104]}, "positions_Å": {"the saddle": "Si56 11.28 2.14 15.05; O83 10.65 2.32 16.52; H84 9.78 3.68 17.22; Si85 11.27 2.69 18.66; C86 10.53 0.99 18.91; H87 9.44 1.02 18.89; H88 10.85 0.30 18.14; H89 10.82 0.60 19.89; C90 13.03 2.87 18.08; H91 13.64 2.20 18.69; H92 13.40 3.89 18.25; H93 13.21 2.63 17.03; C94 11.45 3.28 20.47; H95 11.74 4.33 20.58; H96 12.25 2.69 20.93; H97 10.55 3.11 21.07; C98 8.87 4.25 19.00; N99 10.05 4.08 18.14; C100 10.74 5.37 17.88; H101 8.39 3.28 19.16; H102 8.17 4.93 18.52; H103 9.18 4.66 19.96; H104 11.54 5.22 17.16; H105 11.16 5.74 18.82; H106 10.02 6.09 17.49", "the surface after the step": "Si56 11.34 2.17 14.97; O83 10.76 2.44 16.48; Si85 11.10 3.03 17.99; C86 9.94 2.12 19.13; H87 8.90 2.30 18.85; H88 10.12 1.04 19.11; H89 10.05 2.45 20.17; C90 12.88 2.67 18.42; H91 13.13 3.07 19.40; H92 13.55 3.14 17.70; H93 13.08 1.59 18.43; C94 10.75 4.86 18.01; H95 11.37 5.37 17.27; H96 10.98 5.29 18.99; H97 9.70 5.06 17.79"}}, {"sort": "exchange of its NMe₂ with the face's Si–H", "equation": "Si–H* + SiMe₃(NMe₂) → Si–SiMe₃* + HNMe₂", "reacting_bonds": {"where_the_path's_search_began": "at a SiH bonded to three Si, with that group's own hydrogen", "bonds_to_form": ["H80–N99", "Si85–Si54"], "bonds_to_break": ["Si54–H80"], "bonds_free_to_break_or_stay": ["Si85–N99"]}, "outcome": "One saddle was found on the path.", "values": [{"quantity": "barrier, from the bound molecule to the highest saddle", "eV": {"r²SCAN+rVV10": 1.5, "HSE06-D3(BJ)": 1.39, "optB88-vdW": 1.53, "rev-vdW-DF2": 1.48, "ωB97M-V": 1.5}, "agreement": "The slab's 5 methods with dispersion span 0.14 eV, or 9% of r²SCAN+rVV10's value."}, {"quantity": "energy of the highest saddle, from the reactants apart", "eV": {"r²SCAN+rVV10": 0.68, "HSE06-D3(BJ)": 0.54, "optB88-vdW": 0.57, "rev-vdW-DF2": 0.66, "ωB97M-V": 0.71}, "agreement": "The slab's 5 methods with dispersion agree on the sign, and span 0.17 eV, or 25% of r²SCAN+rVV10's value."}, {"quantity": "reaction energy with all the products on the surface, from the reactants apart", "eV": {"r²SCAN+rVV10": -0.23, "HSE06-D3(BJ)": -0.47, "optB88-vdW": -0.39, "rev-vdW-DF2": -0.24, "ωB97M-V": -0.21}, "agreement": "The slab's 5 methods with dispersion agree on the sign, and span 0.26 eV, or 113% of r²SCAN+rVV10's value."}, {"quantity": "reaction energy with the by-product in the gas, from the reactants apart", "eV": {"r²SCAN+rVV10": 0.09, "HSE06-D3(BJ)": -0.15, "optB88-vdW": 0.01, "rev-vdW-DF2": 0.04, "ωB97M-V": 0.11}, "agreement": "The slab's 5 methods with dispersion disagree on the sign, and span 0.26 eV, about a value near zero."}, {"quantity": "desorption energy of the by-product, which includes the surface's relaxation afterwards, with no barrier searched for", "eV": {"r²SCAN+rVV10": 0.31, "HSE06-D3(BJ)": 0.32, "optB88-vdW": 0.39, "rev-vdW-DF2": 0.29, "ωB97M-V": 0.32}, "agreement": "The slab's 5 methods with dispersion agree on the sign, and span 0.10 eV, or 32% of r²SCAN+rVV10's value."}], "states": [{"state": "the saddle", "is": "a saddle", "energy_eV": 0.68, "lengths_Å": {"H80–N99": 1.02, "Si85–Si54": 2.57, "Si54–H80": 2.69, "Si85–N99": 2.25}, "angles_deg": {"Si54–H80–N99": 110, "Si85–N99–H80": 102, "H80–Si54–Si85": 61, "N99–Si85–Si54": 82}, "imaginary_wavenumber_per_cm": 54, "bonded_neighbours_Å": {"Si54": "Si45 2.39, Si46 2.40, Si55 2.43, Si85 2.57", "H80": "N99 1.02", "Si85": "C90 1.89, C94 1.91, C86 1.93, N99 2.25, Si54 2.57", "N99": "H80 1.02, C98 1.47, C100 1.47, Si85 2.25"}, "loewdin_charges_e": {"Si54": -0.14, "H80": 0.31, "Si85": 1.02, "N99": -0.31, "mean of all atoms": 0.04}, "gap_eV": {"r²SCAN+rVV10": 1.56, "HSE06-D3(BJ)": 2.0}, "dipole_e_Å": 0.54}, {"state": "the path's end", "is": "a minimum", "energy_eV": -0.23, "lengths_Å": {"H80–N99": 1.01, "Si85–Si54": 2.37, "Si54–H80": 5.03, "Si85–N99": 4.67}, "bonded_neighbours_Å": {"Si54": "Si45 2.37, Si85 2.37, Si46 2.38, Si55 2.43", "H80": "N99 1.01", "Si85": "C90 1.87, C94 1.87, C86 1.89, Si54 2.37", "N99": "H80 1.01, C100 1.45, C98 1.45"}, "loewdin_charges_e": {"Si54": -0.08, "H80": 0.29, "Si85": 0.98, "N99": -0.39, "mean of all atoms": 0.04}, "gap_eV": {"r²SCAN+rVV10": 1.55, "HSE06-D3(BJ)": 2.0}, "dipole_e_Å": 0.34}, {"state": "the surface after the step", "is": "a minimum", "lengths_Å": {"Si85–Si54": 2.37}, "bonded_neighbours_Å": {"Si54": "Si45 2.36, Si85 2.37, Si46 2.37, Si55 2.43", "Si85": "C94 1.87, C90 1.88, C86 1.88, Si54 2.37"}, "loewdin_charges_e": {"Si54": -0.08, "Si85": 0.98, "mean of all atoms": 0.04}, "gap_eV": {"r²SCAN+rVV10": 1.55, "HSE06-D3(BJ)": 1.99}, "band_edges_from_the_vacuum_eV": {"r²SCAN+rVV10": {"highest_filled": -4.79, "lowest_empty": -3.24}, "HSE06-D3(BJ)": {"highest_filled": -5.08, "lowest_empty": -3.09}}, "dipole_e_Å": 0.31}]}], "other_sorts_that_were_searched": [{"sort": "a swap of its NMe₂ for the hydrogen of the face's Si–H", "equation": "Si–H* + SiMe₃(NMe₂) → Si–NMe₂* + SiHMe₃", "outcome": "The potential ranked it behind those above, so DFT didn't follow it."}], "rates": {"about": "Rates are by transition-state theory, from each named method's energies on r²SCAN+rVV10's structures, with a value for each temperature. The spread is the range of the methods' logarithms. rev-vdW-DF2 and optB88-vdW are close kin, so their agreement shows little. Gases are ideal, with their translation, rigid rotation, symmetry number and spin. Calculated vibrations are r²SCAN+rVV10's harmonic ones, of the whole molecule and of the surface's light atoms that it engages. A small imaginary one counts as real, and any under 50 cm⁻¹ is raised to that. Estimated vibrations come from a rule of ours, which turns a gas's rigid motions into soft vibrations and is fitted to calculated ones, so their prefactors are only typical ones. On 919 calculated states, most of them outside that fit, it misses the free energy's thermal part by 12% on average (about 13-fold in a rate at 280 °C), and by far more with bulky ligands, so it's shifted to match a like calculated state where there is one. Every site is taken to cover 0.2 nm², to match the calculated one, to ignore its neighbours and to trap each molecule that strikes it while it's empty. Desorption follows from that by detailed balance. “At once” marks a constant over kT/h, about 10¹³ s⁻¹, where this theory fails and no spread is given. A reaction's rate is how fast an unreacted site is converted for good, if that were its only reaction. A product can fall back until its by-product leaves, or until a further step uses it up, which is assumed to take a second. Only the time that a site spends unreacted is counted, so a rate can exceed that step's. The rate includes the wait for a molecule, so it can't exceed the collisions, and methods that all reach that limit may still differ on the barrier. Tunnelling, other conformers and a weakly bound molecule's free gliding are left out, so the spread isn't the whole error. These are single steps on an ideal face, and not rates of growth.", "celsius": [150, 250, 350, 450], "gas_pressure_Pa": 10, "log10_collisions_with_a_site_per_second": [4.4, 4.3, 4.3, 4.3], "the_whole_molecule": {"vibrations": "calculated", "entropy_of_adsorption_J_per_mol_K_at_250_C_and_1_bar": -188, "desorption": {"log10_prefactor_per_second_at_250_C": 17.9, "arrhenius_activation_energy_eV_at_250_C": {"r²SCAN+rVV10": 0.73, "rev-vdW-DF2": 0.73, "optB88-vdW": 0.87, "HSE06-D3(BJ)": 0.76, "ωB97M-V": 0.7}, "log10_rate_constant_per_second": {"r²SCAN+rVV10": [9.2, 10.9, 12.0, 12.8], "rev-vdW-DF2": [9.3, 10.9, 12.0, 12.8], "optB88-vdW": [7.5, 9.5, 10.8, 11.8], "HSE06-D3(BJ)": [8.9, 10.6, 11.8, 12.6], "ωB97M-V": [9.6, 11.2, 12.3, 13.0], "spread": [2.1, 1.7, 1.5, 1.2]}}, "log10_share_of_sites_taken_if_it_did_not_react": {"r²SCAN+rVV10": [-4.9, -6.6, -7.7, -8.6], "rev-vdW-DF2": [-4.9, -6.6, -7.7, -8.6], "optB88-vdW": [-3.1, -5.2, -6.6, -7.5], "HSE06-D3(BJ)": [-4.5, -6.3, -7.5, -8.4], "ωB97M-V": [-5.2, -6.9, -8.0, -8.8], "spread": [2.1, 1.7, 1.4, 1.3]}}, "reactions": [{"equation": "O–H* + SiMe₃(NMe₂) → O–SiMe₃* + HNMe₂", "vibrations": "calculated", "over_its_transition_state_from_the_bound_molecule": {"log10_prefactor_per_second_at_250_C": 11.4, "arrhenius_activation_energy_eV_at_250_C": {"r²SCAN+rVV10": 0.62, "rev-vdW-DF2": 0.63, "optB88-vdW": 0.62, "HSE06-D3(BJ)": 0.67, "ωB97M-V": 0.57}, "log10_rate_constant_per_second": {"r²SCAN+rVV10": [4.0, 5.5, 6.4, 7.1], "rev-vdW-DF2": [3.9, 5.3, 6.3, 7.0], "optB88-vdW": [4.0, 5.4, 6.4, 7.1], "HSE06-D3(BJ)": [3.4, 4.9, 6.0, 6.7], "ωB97M-V": [4.6, 5.9, 6.8, 7.4], "spread": [1.2, 1.0, 0.8, 0.7]}}, "log10_reverse_rate_constant_per_second": {"r²SCAN+rVV10": [-2.6, -0.3, 1.3, 2.5], "rev-vdW-DF2": [-2.2, 0.1, 1.6, 2.7], "optB88-vdW": [-2.9, -0.5, 1.2, 2.3], "HSE06-D3(BJ)": [-4.2, -1.5, 0.3, 1.6], "ωB97M-V": [-3.1, -0.7, 1.0, 2.2], "spread": [2.0, 1.6, 1.3, 1.1]}, "desorption_of_its_by_product": {"log10_prefactor_per_second_at_250_C": 15.0, "arrhenius_activation_energy_eV_at_250_C": {"r²SCAN+rVV10": 0.22, "optB88-vdW": 0.31, "HSE06-D3(BJ)": 0.24, "ωB97M-V": 0.24}, "log10_rate_constant_per_second": {"r²SCAN+rVV10": [12.5, 13.0, "at once", "at once"], "rev-vdW-DF2": [12.6, "at once", "at once", "at once"], "optB88-vdW": [11.3, 12.0, 12.5, 12.8], "HSE06-D3(BJ)": [12.2, 12.8, "at once", "at once"], "ωB97M-V": [12.2, 12.8, "at once", "at once"], "spread": [1.3, null, null, null]}}, "log10_chance_that_a_colliding_molecule_reacts_before_it_leaves": {"r²SCAN+rVV10": [-5.2, -5.5, -5.6, -5.7], "rev-vdW-DF2": [-5.4, -5.6, -5.7, -5.8], "optB88-vdW": [-3.5, -4.1, -4.4, -4.7], "HSE06-D3(BJ)": [-5.5, -5.7, -5.8, -5.9], "ωB97M-V": [-5.0, -5.3, -5.5, -5.6], "spread": [2.0, 1.6, 1.4, 1.2]}, "log10_rate_per_site_per_second_if_it_were_the_only_reaction": {"r²SCAN+rVV10": [-0.8, -1.1, -1.3, -1.5], "rev-vdW-DF2": [-1.0, -1.3, -1.5, -1.6], "optB88-vdW": [0.9, 0.3, -0.2, -0.4], "HSE06-D3(BJ)": [-1.1, -1.4, -1.5, -1.6], "ωB97M-V": [-0.6, -1.0, -1.2, -1.4], "spread": [2.0, 1.7, 1.3, 1.2]}}, {"equation": "Si–H* + SiMe₃(NMe₂) → Si–SiMe₃* + HNMe₂", "vibrations": "calculated and estimated", "over_its_transition_state_from_the_bound_molecule": {"log10_prefactor_per_second_at_250_C": 11.4, "log10_rate_constant_per_second": {"r²SCAN+rVV10": [-7.3, -3.8, -1.3, 0.4], "rev-vdW-DF2": [-7.1, -3.6, -1.2, 0.6], "optB88-vdW": [-7.8, -4.1, -1.6, 0.2], "HSE06-D3(BJ)": [-6.1, -2.7, -0.4, 1.2], "ωB97M-V": [-7.3, -3.8, -1.3, 0.4], "spread": [1.7, 1.4, 1.2, 1.0]}}, "log10_rate_per_site_per_second_if_it_were_the_only_reaction": {"r²SCAN+rVV10": [-12.2, -10.4, -9.1, -8.1], "rev-vdW-DF2": [-12.0, -10.2, -8.9, -8.0], "optB88-vdW": [-10.9, -9.3, -8.2, -7.4], "HSE06-D3(BJ)": [-10.6, -9.0, -7.9, -7.2], "ωB97M-V": [-12.6, -10.6, -9.3, -8.3], "spread": [2.0, 1.6, 1.4, 1.1]}}]}, "run_times": ["placing of the adsorbate's starts, by geometry alone: 5 s on 4 vCPUs (AMD EPYC).", "relaxations with a learned potential, and not DFT, 2 runs (106 atoms): 2 to 47 s each on one shared H100.", "anneals by molecular dynamics, and relaxations with a learned potential, and not DFT, 3 runs (96 to 106 atoms): 29 to 65 s each on one shared H100.", "search for poses with the learned potential PET-MAD-S 1.6.0 and D3 (106 atoms): 1,353 s on 16 vCPUs (AMD EPYC).", "r²SCAN+rVV10 relaxation, with the learned potential PET-MAD choosing the steps, 16 runs (84 to 106 atoms): 45 to 460 s each on 16 vCPUs (AMD EPYC, Intel Xeon).", "r²SCAN+rVV10 single point, with a search for lower electronic states, 18 runs (84 to 106 atoms): 68 to 278 s each on 16 vCPUs (AMD EPYC, Intel Xeon).", "r²SCAN+rVV10 relaxation of a molecule in the DFT code, with the learned potential PET-MAD choosing the steps, 3 runs (10 to 22 atoms): 24 to 66 s each on 8 vCPUs (AMD EPYC, Intel Xeon).", "r²SCAN+rVV10 single point of a molecule in the DFT code, with a search for lower electronic states, 3 runs (10 to 22 atoms): 22 to 38 s each on 8 vCPUs (AMD EPYC).", "search for the step's paths with the learned potential PET-MAD and D3(BJ), 3 runs (106 atoms): 1,614 to 4,463 s each on 16 vCPUs (AMD EPYC, Intel Xeon).", "first guesses at the step's saddles with the learned potential PET-MAD and D3(BJ), 3 runs (106 atoms): 285 to 357 s each on 16 vCPUs (AMD EPYC, Intel Xeon).", "searches for saddles and their ends with a learned potential, and not DFT, 9 runs (106 atoms): 19 to 258 s each on one shared H100.", "turning groups about their bonds, with no energies, 3 runs: 2 to 4 s each on 4 vCPUs (AMD EPYC, Intel Xeon).", "checks of the proposed structures with the learned potential PET-MAD and D3(BJ), 3 runs (106 atoms): 113 to 241 s each on 8 vCPUs (Intel Xeon).", "r²SCAN+rVV10 search for saddles and their ends in the DFT code, with the learned potential PET-MAD choosing the steps, 2 runs (106 atoms): 567 to 1,052 s each on 32 vCPUs (AMD EPYC, Intel Xeon).", "r²SCAN+rVV10 search for saddles and their ends in the DFT code, with the learned potential PET-MAD choosing the steps (106 atoms): 553 s on 16 vCPUs (AMD EPYC).", "rev-vdW-DF2 single point of a molecule in the DFT code, with a search for lower electronic states, 3 runs (10 to 22 atoms): 17 to 100 s each on 8 vCPUs (AMD EPYC, Intel Xeon).", "optB88-vdW single point of a molecule in the DFT code, with a search for lower electronic states, 3 runs (10 to 22 atoms): 18 to 98 s each on 8 vCPUs (AMD EPYC, Intel Xeon).", "HSE06-D3(BJ) single point of a molecule in the DFT code, with a search for lower electronic states (22 atoms): 11 s on one H200.", "ωB97M-V single point of a molecule in the DFT code, with a search for lower electronic states (22 atoms): 17 s on one H200.", "HSE06-D3(BJ) single point of a molecule in the DFT code, with a search for lower electronic states, 2 runs (10 atoms): 20 to 94 s each on 8 vCPUs (AMD EPYC, Intel Xeon).", "ωB97M-V single point of a molecule in the DFT code, with a search for lower electronic states, 2 runs (10 atoms): 49 to 156 s each on 8 vCPUs (AMD EPYC, Intel Xeon).", "rev-vdW-DF2 single point, with a search for lower electronic states, 2 runs (84 to 106 atoms): 84 to 120 s each on 16 vCPUs (Intel Xeon).", "optB88-vdW single point, with a search for lower electronic states, 2 runs (84 to 106 atoms): 70 to 71 s each on 16 vCPUs (AMD EPYC, Intel Xeon).", "HSE06-D3(BJ) single point, with a search for lower electronic states, 2 runs (84 to 106 atoms): 489 to 1,073 s each on 16 vCPUs (Intel Xeon).", "ωB97M-V single point, with a search for lower electronic states, 2 runs (84 to 106 atoms): 1,022 to 1,690 s each on 16 vCPUs (AMD EPYC).", "rev-vdW-DF2 single points on 4 structures in the DFT code, with a search for lower electronic states, 2 runs (106 atoms): 540 to 943 s each on 16 vCPUs (Intel Xeon).", "optB88-vdW single points on 4 structures in the DFT code, with a search for lower electronic states, 2 runs (106 atoms): 258 to 794 s each on 16 vCPUs (AMD EPYC, Intel Xeon).", "HSE06-D3(BJ) single points on 4 structures in the DFT code, with a search for lower electronic states, 2 runs (106 atoms): 3,000 to 3,582 s each on 16 vCPUs (Intel Xeon).", "ωB97M-V single points on 4 structures in the DFT code, with a search for lower electronic states, 2 runs (106 atoms): 6,274 to 10,650 s each on 16 vCPUs (AMD EPYC, Intel Xeon).", "r²SCAN+rVV10 force constants by finite differences in the DFT code, 9 runs (84 to 106 atoms): 110 to 1,785 s each on 16 vCPUs (AMD EPYC, Intel Xeon).", "r²SCAN+rVV10 force constants by finite differences in the DFT code, 2 runs (10 to 22 atoms): 557 to 930 s each on 8 vCPUs (AMD EPYC, Intel Xeon)."]}